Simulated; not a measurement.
{"formula": "Rb2AgInBr6", "space_group": "P2_1/c", "property": "relaxed structure and formation energy", "method": {"name": "r²SCAN+rVV10", "program": "dft"}, "notes": ["A learned potential took the relaxation's first steps, and DFT finished it. No distortion of lower symmetry was looked for, except any that an order of spins or orbitals brings, so the crystal may be unstable against one.", "The hull is built from a list of measured and predicted phases of these elements, in the same method. Most of those were relaxed by a learned potential and then loosely by DFT, which in a few left the potential's cell as it was.", "In our tests the cohesive energies of 22 transition metals missed by 0.4 eV per atom on average, and a compound carries its elements' errors in proportion.", "A label such as Br1 counts that element's sites, in the structure's order.", "The formation energy is relative to bcc Rb, fcc Ag, fcc In and solid Br₂.", "r²SCAN+rVV10 puts Cu's and Ag's filled d levels too high, so such a compound's gap is typically 1 to 2 eV too narrow, and can close."], "caution": "Some of these results are doubtful; see the notes after them.", "values": {"formation_energy_eV_per_atom": -1.324, "energy_above_hull_meV_per_atom": 0, "cohesive_energy_eV_per_atom": 2.96, "band_gap_eV": 1.35, "gap_is_direct": true, "least_direct_gap_eV": 1.35, "density_g_per_cm3": 4.6, "volume_Å3_per_atom": 31.51, "magnetic_order": "none", "dimensions_of_bonding": 3, "is_polar": false, "nearest_neighbours_Å": {"In–Br": 2.69, "Ag–Br": 2.8, "Rb–Br": 3.41}, "neighbours": {"Rb": "9 Br at 3.41 to 4.09 Å [1 more Br at 4.32 Å]", "Ag": "6 Br (2 at 2.80, 2 at 2.82 and 2 at 2.84 Å) [AgBr₆ octahedron]", "In": "6 Br (4 at 2.69 and 2 at 2.70 Å) [InBr₆ octahedron]", "Br1": "1 In at 2.69 Å, 1 Ag at 2.82 Å (In–Br–Ag 154°) and 3 Rb (1 at 3.41, 1 at 3.65 and 1 at 3.66 Å)", "Br2": "1 In at 2.70 Å, 1 Ag at 2.80 Å (In–Br–Ag 155°) and 3 Rb (1 at 3.45, 1 at 3.62 and 1 at 3.71 Å)", "Br3": "1 In at 2.69 Å, 1 Ag at 2.84 Å (In–Br–Ag 161°) and 3 Rb (2 at 3.47 and 1 at 4.09 Å)"}, "lowest_mixture_of_other_formulas": [{"formula": "Rb3In2Br9", "space_group": "P6_3/mmc", "share_of_atoms": 0.467, "formation_energy_eV_per_atom": -1.471, "structure_is_from": "Alexandria"}, {"formula": "Rb3InBr6", "space_group": "Pnma", "share_of_atoms": 0.333, "formation_energy_eV_per_atom": -1.648, "structure_is_by_analogy": true}, {"formula": "AgBr", "space_group": "Fm-3m", "share_of_atoms": 0.2, "formation_energy_eV_per_atom": -0.436, "structure_is_from": "the Materials Project"}], "energy_above_that_mixture_meV_per_atom": -1}, "structure": {"cell": {"a": 7.506, "b": 7.692, "c": 13.2, "beta": 124.23}, "sites": [["Rb", "4e", 0.2305, 0.0598, 0.7498], ["Ag", "2a", 0, 0, 0], ["In", "2d", 0.5, 0, 0.5], ["Br", "4e", 0.1756, 0.1972, 0.468], ["Br", "4e", 0.2768, 0.7079, 0.4734], ["Br", "4e", 0.3174, -0.004, 0.2569]], "relaxed_in": "r²SCAN+rVV10", "before_relaxation": {"source": "a calculated one from the Alexandria database", "space_group": "P2_1/c", "cell": {"a": 7.724, "b": 7.857, "c": 13.499, "beta": 124.65}, "sites": [["Rb", "4e", 0.2347, 0.0547, 0.7496], ["Ag", "2a", 0, 0, 0], ["In", "2d", 0.5, 0, 0.5], ["Br", "4e", 0.1815, 0.2018, 0.4665], ["Br", "4e", 0.2694, 0.7135, 0.4708], ["Br", "4e", 0.3204, 0.0014, 0.2577]]}}, "notes_on_the_results": {"notes": ["Through its 6 Br, Ag shares corners with 6 In. Through its 6 Br, In shares corners with 6 Ag. That count leaves out Rb.", "Learned potentials relaxed some other structures of this formula and put them higher, and DFT didn't calculate them, so one may still be lower.", "No moments survive from a start with parallel spins.", "The band gap is direct, at Γ."], "on_the_method": {"known_error": "On compounds with a large volume per atom in our tests, it missed measured formation enthalpies by 0.06 eV per atom and volumes by 1.7% on average. Its competing phases and elements may have used any of our builds. Put on one zero, their energies agreed within 0.13 meV per atom in nine of ten, but about one magnetic run in fifty ended in another state."}}, "run_times": {"relaxation_and_ground_state": ["The learned potential PET-MAD, first guess at the structure, which DFT may not use (20 atoms): 11 s on 4 vCPUs (Intel Xeon).", "r²SCAN+rVV10 single point, 2 runs (20 atoms): 9 s (18 k-points, spin-polarised) and 9 s (75 k-points) on 16 vCPUs (AMD EPYC).", "r²SCAN+rVV10 relaxation (20 atoms, 18 k-points, 5 steps): 18 s on 16 vCPUs (Intel Xeon).", "r²SCAN+rVV10 single point with band energies, 2 runs (20 atoms, 18 k-points): 17 s (bands at 26 k-points) and 25 s (bands at 68 k-points) on 16 vCPUs (Intel Xeon).", "Together these used 22 vCPU-minutes."]}}